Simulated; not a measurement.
{"formula": "Zr4RuZn3", "space_group": "P4/mmm", "property": "Mössbauer parameters", "of": {"nucleus": "99Ru"}, "method": {"name": "r²SCAN", "program": "dft", "known_error": "In our tests its isomer shifts missed 11 measured ones by 0.06 mm/s on average, of a range of 1.9."}, "notes": ["The parameters are for atoms at rest. Velocities are for the γ ray of 89.4 keV. The coupling is eQVzz, for the excited level's tabulated quadrupole moment Q of +231 mb (Stone, IAEA, INDC(NDS)-0833, 2021).", "The isomer shift is against Ru metal, from the density at the nucleus by a straight line that is fitted to the measured shifts of 11 sites. Four of those are complex ions, which we calculated in salts of our own choice. We haven't compared this nucleus's calculated couplings with measured ones."], "values": {"sites": {"Ru": {"isomer_shift_mm_per_s": 0.02, "quadrupole_coupling_mm_per_s": -0.21, "Vzz_1e21_V_per_m2": -2.71, "asymmetry": 0, "Vzz_axis": "along c"}}}, "structure": {"cell": {"a": 3.3, "c": 13.281}, "sites": [["Zr", "2g", 0, 0, 0.1209], ["Zr", "2g", 0, 0, 0.3738], ["Ru", "1c", 0.5, 0.5, 0], ["Zn", "1d", 0.5, 0.5, 0.5], ["Zn", "2h", 0.5, 0.5, 0.2486]], "relaxed_in": "r²SCAN", "starting_structure": "a calculated one from the Alexandria database"}, "ground_state": {"method": "r²SCAN", "program": "dft", "energy_above_hull_meV_per_atom": 16, "magnetic_order": "none"}, "notes_on_the_results": {"notes": ["By Löwdin's projections, Ru's d orbitals hold 7.41 electrons, and dxy + dx²−y² − (dxz + dyz)/2 − dz² is +0.01, with z along the axis of Vzz. These counts move charge from anions to cations, so they compare only between sites with like neighbours, and to about 0.03 electron. A positive imbalance makes Vzz more positive, but uneven p orbitals, which aren't counted, often outweigh it."]}, "run_times": {"this_property": ["r²SCAN single point with electric field gradients (8 atoms, 2,704 k-points): 16 s on 16 vCPUs (AMD EPYC).", "r²SCAN single point with electric field gradients (8 atoms, 1,350 k-points): 41 s on 4 vCPUs (AMD EPYC).", "r²SCAN single point (8 atoms, 676 k-points): 26 s on 4 vCPUs (AMD EPYC).", "Together these used 8.7 vCPU-minutes."]}}